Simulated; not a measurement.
{"formula": "BAs", "space_group": "F-43m", "property": "lattice thermal conductivity", "of": {"temperature_K": 300}, "method": {"name": "the phonons' Boltzmann equation with three-phonon, four-phonon and isotope scattering, and wave-like tunnelling between branches, on forces from r²SCAN", "program": "The DFT code, phono3py 4.13 and FourPhonon 1.3, with our own scripts for the force constants", "known_error": "In our test of r²SCAN near 300 K on 44 crystals that are bonded in three dimensions, it lay typically 13% above single crystals' measured values and 50% above polycrystals', and one in ten was off by a factor of 2."}, "notes": ["The conductivity is a mean over directions, for the perfect lattice as it is at 0 K, whether or not that survives to this temperature.", "The force constants were fitted to the forces in 76 randomly displaced supercells, with Born charges found by perturbation theory with r²SCAN.", "The strongest bonds set the cubic forces' share, which says little of a loosely held atom.", "The carriers' medians are weighted by the heat that each mode carries, and that of the free path needn't be the product of the other two. These medians follow whichever modes still carry the heat, so more scattering can raise them.", "Branches are counted from the lowest at each wavevector.", "The phonons' mesh has 9,261 wavevectors, and a listed mode's share of the heat is that of all its equivalent wavevectors together. The modes nearest Γ also stand for the longer waves that the mesh misses, so their shares, and those of the lowest frequencies, depend on the mesh. The four-phonon rates are sampled at random, so the lifetime and share of a mode that is scattered mostly that way can be far off.", "The grains' walls are taken to scatter every phonon.", "Wavevectors q are in the reciprocal axes of the conventional cell.", "The remaining notes are on the crystal's structure and ground state.", "The gap in r²SCAN is typically 20 to 30% too narrow, by our tests."], "values": {"conductivity_W_per_m_K": 1400, "isotopically_pure_conductivity_W_per_m_K": 1700, "conductivity_in_100_nm_grains_W_per_m_K": 110, "lattice_thermal_diffusivity_mm2_per_s": 680, "isochoric_heat_capacity_MJ_per_m3_K": 2.07, "heat_carriers": {"median_free_path_nm": 1300, "median_speed_km_per_s": 3.6, "median_lifetime_ps": 260, "percent_of_heat_capacity_that_carries_half_the_heat": 15}, "frequency_below_which_heat_is_carried_cm-1": {"50%": 185, "90%": 250}, "percent_of_heat_by_frequency_cm-1": {"0 to 50": 3, "50 to 100": 4, "100 to 150": 17, "150 to 200": 38, "200 to 250": 28, "250 to 300": 10}, "percent_of_heat_by_branch": {"1": 28, "2": 45, "3": 27, "4": 0, "5": 0, "6": 0}, "modes_that_carry_the_most_heat": [{"branch": 3, "at": "q = (5/21, 1/7, 1/21)", "equivalent_wavevectors": 48, "frequency_cm-1": 146, "speed_km_per_s": 6.5, "lifetime_ps": 230, "percent_of_heat": 0.9}, {"branch": 1, "at": "q = (2/21, 2/21, 0)", "equivalent_wavevectors": 12, "frequency_cm-1": 42, "speed_km_per_s": 4.4, "lifetime_ps": 2000, "percent_of_heat": 0.8}, {"branch": 3, "at": "q = (2/21, 0, 0)", "equivalent_wavevectors": 6, "frequency_cm-1": 49, "speed_km_per_s": 7.4, "lifetime_ps": 1100, "percent_of_heat": 0.7}, {"branch": 3, "at": "q = (2/7, 4/21, 2/21)", "equivalent_wavevectors": 48, "frequency_cm-1": 181, "speed_km_per_s": 6.1, "lifetime_ps": 210, "percent_of_heat": 0.7}, {"branch": 3, "at": "q = (1/3, 1/7, 1/21)", "equivalent_wavevectors": 48, "frequency_cm-1": 179, "speed_km_per_s": 5.6, "lifetime_ps": 220, "percent_of_heat": 0.6}, {"branch": 1, "at": "q = (1/21, 1/21, 1/21)", "equivalent_wavevectors": 8, "frequency_cm-1": 28, "speed_km_per_s": 4.7, "lifetime_ps": 1600, "percent_of_heat": 0.6}, {"branch": 2, "at": "q = (1/21, 1/21, 1/21)", "equivalent_wavevectors": 8, "frequency_cm-1": 28, "speed_km_per_s": 4.7, "lifetime_ps": 1600, "percent_of_heat": 0.6}, {"branch": 3, "at": "q = (5/21, 1/21, 1/21)", "equivalent_wavevectors": 24, "frequency_cm-1": 127, "speed_km_per_s": 6.8, "lifetime_ps": 260, "percent_of_heat": 0.5}], "heat_capacity_weighted_anharmonic_linewidth_percent_of_frequency": 0.028, "cubic_forces_at_classical_thermal_displacements_percent_of_harmonic": 11, "four_phonon_percent_of_heat_carrying_phonons_scattering": 24, "tunnelling_percent_of_conductivity": 0}, "measured": ["The measured thermal conductivity of the lattice is 1320 W/(m K), at room temperature, by time-domain thermoreflectance, on a single crystal (Kim et al., Advanced Science, 2025).", "Defects scatter too, so a real sample's value tends to lie below a perfect crystal's.", "Measured: thermal conductivity 1160 W/(m K) (zincblende, single crystal, 298 K, natural boron, highest of many spots, time-domain thermoreflectance).", "Measured: thermal conductivity 11.4 W/(cm K), or 1140 W/(m K) (zincblende).", "Measured: thermal conductivity 1160 W/(m K) (295 K, time-domain thermoreflectance)."], "structure": {"cell": {"a": 4.784}, "sites": [["B", "4a", 0, 0, 0], ["As", "4c", 0.25, 0.25, 0.25]], "relaxed_in": "r²SCAN", "starting_structure": "a measured one from the Crystallography Open Database"}, "ground_state": {"method": "r²SCAN", "program": "dft", "energy_above_hull_meV_per_atom": 19, "magnetic_order": "none"}, "notes_on_the_results": {"notes": ["The conductivity would be 87% higher without four-phonon scattering, and 36% lower in the relaxation-time approximation. The rise without four-phonon scattering is more than those collisions' share suggests, partly since it rests on modes with little other scattering, which are sampled coarsely.", "A separate calculation of its harmonic spectrum, by frozen waves, found no imaginary mode at its own wavevectors."]}, "run_times": {"this_property": ["Drawing of randomly displaced supercells: 1 s on 4 vCPUs (AMD EPYC).", "r²SCAN single point, 76 runs: from 4 s (18 atoms, 18 k-points) to 21 s (28 atoms, 18 k-points) on 4 vCPUs (AMD EPYC), summing to 14 min.", "r²SCAN single point, 4 runs (30 atoms): from 8 s (32 k-points) to 16 s (36 k-points) on 16 vCPUs, summing to 46 s.", "r²SCAN DFPT permittivity and Born charges with their ground state (2 atoms, 7×7×7 k-mesh, 8×8×8 k-mesh for the field's response in a reduced basis): 21 s on 4 vCPUs (Intel Xeon).", "phono3py and FourPhonon, phonon Boltzmann transport with three-phonon scattering and randomly sampled four-phonon processes, after a fit of force constants to given forces (2 atoms, 9,261 three-phonon q-points): 98 s on 16 vCPUs (AMD EPYC).", "Together these used 96 vCPU-minutes."]}}